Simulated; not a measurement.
{"formula": "BiCuNiS3", "space_group": "P2_12_12_1", "property": "effective masses", "method": {"name": "r²SCAN without spin–orbit coupling or phonons, as the bare bands' conductivity masses, averaged over each edge's carriers at 300 K", "program": "The DFT code and BoltzTraP2 26.3.1", "known_error": "We have no test on the edges of a gap that may lie between d levels, whose masses depend strongly on the functional."}, "notes": ["A carrier's mass is the harmonic mean over directions.", "The distance to the next band is the least at one k-point, among the states within 0.1 eV of the edge.", "Spin–orbit coupling on its heavy atoms can change the masses markedly.", "Coordinates of k are in the reciprocal axes of the conventional cell.", "The remaining notes are on the crystal's structure and ground state.", "r²SCAN puts Cu's and Ag's filled d levels too high, so such a compound's gap is typically 0.6 to 1.1 eV too narrow, and can close."], "caution": "Some of these results are doubtful; see the notes after them.", "structure": {"cell": {"a": 4.906, "b": 7.554, "c": 12.365}, "sites": [["Bi", "4a", 0.0765, 0.1217, 0.1333], ["Cu", "4a", 0.0185, 0.1205, 0.4371], ["Ni", "4a", 0.0046, 0.6302, 0.7494], ["S", "4a", 0.2147, 0.3791, 0.7035], ["S", "4a", 0.222, 0.6348, 0.9069], ["S", "4a", 0.2236, 0.1242, 0.9067]], "relaxed_in": "r²SCAN", "starting_structure": "a calculated one from the Open Quantum Materials Database"}, "values": {"electron_mass_mₑ": 0.69, "electron_masses_by_direction_mₑ": {"along c": 0.62, "along a": 0.67, "along b": 0.8}, "electron_density_of_states_mass_mₑ": 1.0, "effective_density_of_conduction_states_at_300_K_per_cm3": 2.5e+19, "conduction_bottom_at": "near k = (0.37, 0, 0)", "distance_to_the_next_conduction_band_eV": 0.18, "hole_mass_mₑ": 1.4, "hole_masses_by_direction_mₑ": {"along b": 0.86, "along c": 1.7, "along a": 3.3}, "hole_density_of_states_mass_mₑ": 2.8, "effective_density_of_valence_states_at_300_K_per_cm3": 1.2e+20, "valence_top_at": "Γ", "distance_to_the_next_valence_band_eV": 0.0}, "ground_state": {"method": "r²SCAN", "program": "dft", "energy_above_hull_meV_per_atom": 0, "magnetic_order": "none"}, "notes_on_the_results": {"notes": ["The gap of these bands, 0.45 eV, is well under HSE06's with spin–orbit coupling, 1.22, but HSE06 can overstate the gaps of such compounds, so either may be the nearer.", "The remaining notes are on the crystal's structure and ground state.", "The ground state's band edges weren't searched for again with spin–orbit coupling, so its gap with that may be too wide."]}, "run_times": {"this_property": ["r²SCAN single point with band energies, 6 runs (24 atoms, 60 k-points): from 21 s (bands at 32 k-points) to 2.0 min (bands at 320 k-points) on 16 vCPUs (AMD EPYC), summing to 8.1 min.", "BoltzTraP2, band interpolation and Boltzmann transport (24 atoms, 9 bands, 643 irreducible k-points): 18 s on 4 vCPUs (AMD EPYC).", "Together these used 2.2 vCPU-hours."]}}